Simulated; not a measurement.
{"formula": "CsGdHgSe3", "space_group": "Cmcm", "property": "the gap and the moments in a hybrid functional", "method": {"name": "a hybrid functional, starting from the crystal as relaxed in r²SCAN+rVV10", "program": "dft", "settings": {"hybrid": "B3LYP"}, "run_in": "B3LYP", "as_run": ["The DFT code calculated the crystal as relaxed in r²SCAN+rVV10, with no atom moved and in its magnetic order, in B3LYP, which has 20% exact exchange at every range, with parameters fitted to molecules."], "in_general": "Bands and any moments are made self-consistent in the hybrid from the ground state's magnetic order, with atoms held and without spin–orbit coupling. The less a crystal screens, the more exact exchange it needs. In our tests against 125 nonmagnetic solids' measured gaps, HSE06 was mostly nearer where PBE0 gave under 5 eV, which averaged 0.5 too wide. PBE0 was nearer above. Beyond 6.5 eV both fell short. The DFT code gives the levels and the moments, and our own scripts find the band edges among them."}, "notes": ["The DFT code calculated the crystal as relaxed in r²SCAN+rVV10, with no atom moved and in its magnetic order, in B3LYP, which has 20% exact exchange at every range, with parameters fitted to molecules."], "structure": {"cell": {"a": 4.27, "b": 15.812, "c": 11.096}, "sites": [["Cs", "4c", 0, 0.2564, 0.25], ["Gd", "4a", 0, 0, 0], ["Hg", "4c", 0, 0.5479, 0.25], ["Se", "4c", 0, 0.9395, 0.25], ["Se", "8f", 0, 0.3768, 0.5421]], "relaxed_in": "r²SCAN+rVV10", "starting_structure": "a measured one from the Crystallography Open Database"}, "values": {"band_gap_by_B3LYP_in_eV": 2.67}, "notes_on_the_results": {"notes": ["Band gap (B3LYP): 2.67 eV, direct. That is in the zone of the magnetic cell, which is twice as large as the crystal's primitive cell and folds its bands. r²SCAN+rVV10's own gap is 1.85 eV, and direct.", "Moments in B3LYP: Gd 6.99 (6.99 before) μB, with a net moment of 0.00 μB per formula unit."]}, "run_times": {"this_calculation": ["B3LYP single point with band energies (24 atoms, 12 k-points, bands at 6 k-points, spin-polarised): 92 s on 32 vCPUs (Intel Xeon)."]}}